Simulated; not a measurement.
{"formula": "FePd", "space_group": "P4/mmm", "property": "dilute substitutional solute", "of": {"solute": "Ta"}, "method": {"name": "r²SCAN supercell, relaxed in a fixed cell and corrected for its strain", "program": "dft", "known_error": "In pure non-magnetic metals, plain r²SCAN missed 22 measured heats of solution by 0.13 eV on average and up to 0.5, 32 changes of volume by 0.6 Å³ and up to 3.8, with transition metals' the worst, and 18 bindings with a vacancy by 0.07 eV and up to 0.2, and all three heats at saturation were 0.3 to 0.7 eV too high; no compound was checked; no magnet was checked in this functional."}, "notes": ["Those differ slightly, which adds to the error of any difference between the runs, and can by itself fail a check.", "One atom of Ta took the place of one of Fe or Pd in a ferromagnetic supercell of 64 atoms that repeats every 10.7 Å, and the atoms were relaxed in the fixed cell. Each of two unlike sites was calculated.", "No site between the atoms was calculated. Each relaxation kept its starting symmetry, so a lower form with less would have been missed. Zero-point motion and the entropy of vibrations are left out.", "The remaining notes are on the crystal's structure and ground state.", "r²SCAN puts the magnetic metals Cr, Fe and Co too low in energy beside many of their compounds, so one that has been made can seem unstable, most of all where that element is among its competing phases.", "r²SCAN can give a metal moments that are too large, or that the real one lacks, and can choose the wrong order."], "values": {"replaces": "Fe", "heat_of_solution_from_its_element_eV": -0.48, "chemical_potential_of_the_replaced_atom_for_that_heat_from_its_element_eV": -0.02, "heat_of_solution_at_saturation_eV": 0.87, "change_of_volume_Å3_per_solute_atom": 4.9, "solute_moment_μB": -0.4}, "structure": {"cell": {"a": 2.706, "c": 3.738}, "sites": [["Fe", "1a", 0, 0, 0], ["Pd", "1d", 0.5, 0.5, 0.5]], "relaxed_in": "r²SCAN", "starting_structure": "a calculated one from the Materials Project"}, "ground_state": {"method": "r²SCAN", "program": "dft", "energy_above_hull_meV_per_atom": 7, "magnetic_order": "ferromagnetic"}, "notes_on_the_results": {"notes": ["Its heat of solution on Fe is −0.48 eV, counted from bcc Ta (space group Im-3m), so dissolving it gives off heat. That is for the growth of the host that favours the solute most, with a chemical potential, counted from the element at 0 K, of −0.02 eV for Fe, in equilibrium with solid FePd₂ from Alexandria. It would be 0.64 eV on Pd, in the growth that favours each. At saturation the heat on Fe is 0.87 eV, with chemical potentials, counted from the elements at 0 K, of −1.35 eV for Ta and −0.02 eV for Fe, in equilibrium with solid Fe₃Pd from our own calculations and solid TaFePd₆ from Alexandria. The higher that is, the less dissolves.", "Relaxing moves the nearest atoms: 8 Pd by 0.01 Å outwards on average; 4 Fe by 0.06 Å outwards on average. By the cell's stress and the host's bulk modulus, each atom of Ta would swell the crystal by 4.9 Å³, or 35% of a mean atom's volume. The Ta has a moment of 0.42 μB, against the host's. It changes the crystal's net moment by −4.91 μB."]}, "run_times": {"this_property": ["Choice of a supercell: 4 s on 16 vCPUs (AMD EPYC).", "r²SCAN single point, 3 runs (2 atoms, 6,144 k-points, spin-polarised): 15 to 19 s each on 4 vCPUs (AMD EPYC), summing to 51 s.", "r²SCAN single point, 4 runs (64 atoms, spin-polarised): from 39 s (16 k-points) to 3.9 min (192 k-points) on 16 vCPUs (AMD EPYC), summing to 8.8 min.", "r²SCAN relaxation in a fixed cell, 4 runs (64 atoms, 16 k-points, spin-polarised): from 48 s to 74 s (both of those: 4 steps) on 16 vCPUs, summing to 4.0 min.", "r²SCAN single point, 2 runs (64 atoms, 16 k-points, spin-polarised): 2.1 to 4.5 min each on 16 vCPUs.", "Together these used 5.2 vCPU-hours.", "Its runs, timed or not, include those on the perfect crystal, but not any shared ones behind its elements' energies and its competing phases."]}}